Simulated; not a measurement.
{"formula": "Li2YCl5", "space_group": "Cmcm", "property": "effective masses", "method": {"name": "r²SCAN+rVV10 without spin–orbit coupling or phonons, as the bare bands' conductivity masses, averaged over each edge's carriers at 300 K", "program": "The DFT code and BoltzTraP2 26.3.1", "known_error": "In our tests against HSE06 with spin–orbit coupling, r²SCAN's mean masses were 8% off for the electrons of 12 semiconductors and 13% off for the holes of nine, which were mostly too light."}, "notes": ["A carrier's mass is the harmonic mean over directions.", "The distance to the next band is the least at one k-point, among the states within 0.1 eV of the edge.", "Values are capped at 50 mₑ. A heavier mass is only rough, and the interpolation's noise can make it far too light.", "Coordinates of k are in the reciprocal axes of the conventional cell.", "The remaining notes are on the crystal's structure and ground state.", "The gap of a halide in r²SCAN+rVV10 is typically 25 to 35% too narrow, by our tests."], "values": {"electron_mass_mₑ": 2.0, "electron_masses_by_direction_mₑ": {"along a": 0.78, "along b": 4.2, "along c": "over 50"}, "electron_density_of_states_mass_mₑ": 4.5, "effective_density_of_conduction_states_at_300_K_per_cm3": 2.4e+20, "conduction_bottom_at": "zone-boundary point k = (0, 1, 0)", "distance_to_the_next_conduction_band_eV": 0.0, "hole_mass_mₑ": 1.7, "hole_masses_by_direction_mₑ": {"along c": 0.75, "along b": 2.6, "along a": 12}, "hole_density_of_states_mass_mₑ": 2.4, "effective_density_of_valence_states_at_300_K_per_cm3": 9.6e+19, "valence_top_at": "Γ", "distance_to_the_next_valence_band_eV": 0.23}, "structure": {"cell": {"a": 5.11, "b": 12.032, "c": 12.905}, "sites": [["Li", "8f", 0, 0.1442, 0.0382], ["Y", "4c", 0, 0.7952, 0.25], ["Cl", "4c", 0, 0.2413, 0.25], ["Cl", "8f", 0, 0.0417, 0.6208], ["Cl", "8f", 0, 0.3234, 0.5734]], "relaxed_in": "r²SCAN+rVV10", "starting_structure": "a calculated one from the Alexandria database"}, "ground_state": {"method": "r²SCAN+rVV10", "program": "dft", "energy_above_hull_meV_per_atom": 70, "magnetic_order": "none"}, "notes_on_the_results": {"notes": ["Electrons, whose edge lies at the zone-boundary point k = (0, 1, 0): 0.78 mₑ along a, 4.20 along b and 62 along c, with a harmonic mean of 1.96. Their density-of-states mass, with all bands and valleys, is 4.53 mₑ. At the edge's own wavevector, the next band lies 0.01 eV higher. Among the states within 0.1 eV of the edge, that vertical distance falls to zero."]}, "run_times": {"this_property": ["r²SCAN+rVV10 single point with band energies, 5 runs (16 atoms, 24 k-points): from 10 s (bands at 35 k-points) to 35 s (bands at 320 k-points) on 16 vCPUs (Intel Xeon), summing to 1.9 min.", "r²SCAN+rVV10 single point with band energies (16 atoms, 24 k-points, bands at 1 k-point): 11 s on 4 vCPUs (Intel Xeon).", "BoltzTraP2, band interpolation and Boltzmann transport (16 atoms, 8 bands, 440 irreducible k-points): 4 s on 4 vCPUs (AMD EPYC).", "Together these used 31 vCPU-minutes."]}}